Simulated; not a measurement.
{"formula": "Ca2Pd5As2", "space_group": "P4/mmm", "property": "Bader charges", "method": {"name": "r²SCAN, with Bader's analysis of the density", "program": "our DFT code", "known_error": "In our tests on over 100 crystals, our DFT code's and VASP's mean charges of an element differed by 0.01 e in the median, and by about 0.3 e at most, in perchlorates, where our DFT code's match a calculation with all the electrons."}, "notes": ["Sites are numbered by element in the order of the structure's list, and are given only where an element's atoms differ by 0.05 e or more.", "A Bader charge is not an oxidation state: in a salt it's usually smaller, and in an alloy it also counts how the atoms share the space.", "Our own script averages the atoms' charges, and gives any maximum of the density on a bond between two like atoms of a non-metal or metalloid to those atoms.", "Electrons between the atoms, as in an electride, count as an atom's unless the density has a maximum there."], "values": {"mean_charges_e": {"Ca": 1.41, "Pd": -0.46, "As": -0.27}, "charges_of_unlike_sites_e": {"Ca1": 1.35, "Ca2": 1.47}, "mean_basin_volumes_Å3": {"Ca": 12.7, "Pd": 19.7, "As": 19.1}}, "structure": {"cell": {"a": 4.298, "c": 8.786}, "sites": [["Ca", "1a", 0, 0, 0], ["Ca", "1b", 0, 0, 0.5], ["Pd", "1c", 0.5, 0.5, 0], ["Pd", "4i", 0, 0.5, 0.2248], ["As", "2h", 0.5, 0.5, 0.3579]], "relaxed_in": "r²SCAN", "starting_structure": "a calculated one from the Alexandria database"}, "ground_state": {"method": "r²SCAN", "program": "our DFT code", "energy_above_hull_meV_per_atom": 46, "magnetic_order": "none"}, "run_times": {"this_property": ["Our DFT code, r²SCAN single point with Bader charges (9 atoms, 512 k-points): 25 s on 4 vCPUs (AMD EPYC)."]}}